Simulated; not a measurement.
{"formula": "InAsSe3", "space_group": "C2/m", "property": "point defect", "of": {"defect": "Se vacancy", "site": ["Se", "4i", 0.4313, 0, 0.8148]}, "method": {"name": "DD-RSH-CAM supercell at one k-point, with the atoms held where r²SCAN+rVV10 left them after a search in PBEsol, and corrected for its size", "program": "VASP 6.6.1, with our DFT code for the band gap and the permittivities, and pydefect 0.10.1 for the correction", "known_error": "Seven anion vacancies' levels were 0.2 eV from measured ones on average."}, "notes": ["VASP then ran DD-RSH-CAM on four of the defect's structures and on the perfect cell, with the atoms held. Those are the states that were stable in r²SCAN or might become so, and the hybrid hasn't tested any other charge. The valence-band top is the perfect cell's highest level, moved by r²SCAN's step from its k-point to the true top, and the gap of 1.2 eV is DD-RSH-CAM's by our DFT code. DD-RSH-CAM's share of exact exchange falls from 100% at short range to 14% at long range, which is the inverse of the crystal's electronic permittivity, and is half way between at 0.4 Å."], "caution": "Some of these results are doubtful; see the notes after them.", "values": {"host_band_gap_eV": 1.2, "stable_charges": [2, 1, 0], "further_charges_may_be_stable": true, "transition_levels": [{"charges": "+2/+1", "above_valence_band_eV": 0.85, "below_conduction_band_eV": 0.35}, {"charges": "+1/0", "above_valence_band_eV": 1.06, "below_conduction_band_eV": 0.15}]}, "structure": {"cell": {"a": 16.908, "b": 3.679, "c": 10.614, "beta": 117.26}, "sites": [["In", "4i", 0.1568, 0, 0.3894], ["As", "4i", 0.441, 0, 0.2337], ["Se", "4i", 0.1451, 0, 0.9233], ["Se", "4i", 0.3182, 0, 0.4097], ["Se", "4i", 0.4313, 0, 0.8148]], "relaxed_in": "r²SCAN+rVV10", "starting_structure": "a calculated one from the Alexandria database"}, "ground_state": {"method": "r²SCAN+rVV10", "program": "our DFT code", "energy_above_hull_meV_per_atom": 102, "magnetic_order": "none"}, "notes_on_the_results": {"notes": ["Those differ slightly, which adds to the error of any difference between the runs, and can by itself fail a check.", "Charges from +2 to 0 were calculated, in a supercell of 50 atoms whose images lie 10.6 Å apart. There, at one mean-value k-point, away from Γ, VASP relaxed nine defect structures with PBEsol, and then, with r²SCAN+rVV10, the best at each charge that the defect held. A relaxation stops, often at its first step in the second functional, once it is predicted to gain under 4 meV more in the first or 8 meV in the second, and that gain is counted. One that runs out of steps may have up to 50 meV left. The size correction (after Kumagai and Oba) uses a static permittivity of 5.8 to 12.4 by axis, from our DFT code's perturbation theory with r²SCAN. That functional gives this crystal a direct gap of only 0.45 eV, so the permittivity is a rough one, from a coarse k-mesh that avoids the points of high symmetry. Of two sites it is on the one that is lowest at a charge of +2, by 0.41 eV in PBEsol. Its other charges were started only there, and on another site its levels may differ.", "As the Fermi level rises through the gap, the defect's charge seems to go from +2 to +1, then 0. (+2/+1) lies 0.85 eV above the valence-band top and 0.35 eV below the conduction-band bottom. (+1/0) lies 1.06 eV above the valence-band top and 0.15 eV below the conduction-band bottom. No negative state was found to be stable in the gap.", "Counting from the valence-band top, the study from r²SCAN+rVV10's energies, in HSE06's gap of 0.9 eV, has (+2/+1) at 0.52 eV; (+1/0) at 0.65 eV. That puts (+2/+1) 0.36 eV and (+1/0) 0.23 eV below HSE06's conduction-band bottom. That study's energy at a charge of +1 isn't plain r²SCAN's, whose self-interaction tends to spread a carrier. The trapped electron's energy is taken from its orbital, as calculated in the same structure without that carrier. Not all of that study's levels are settled.", "At a charge of +2, its nearest As (at first 2.44 Å away) moves about 0.75 Å outwards, and its 2 nearest In (at first 2.71 Å away) move about 0.15 Å outwards. At a charge of +1, with one unpaired electron and 70% of the atoms' spin on one As, its nearest As (at first 2.44 Å away) moves about 0.15 Å outwards, and its 2 nearest In (at first 2.71 Å away) move about 0.15 Å outwards. At a charge of 0, its nearest As (at first 2.44 Å away) moves about 0.1 Å outwards, and its 2 nearest In (at first 2.71 Å away) move by up to 0.4 Å outwards and 0.4 Å inwards.", "With self-interaction taken out, the study in r²SCAN traps an electron 0.36 eV from the conduction-band bottom, at a charge of +1. Methods can differ by half an eV or more on such a carrier, even on one structure.", "It didn't settle on every site, so a lower one may have been missed. No run was made at a negative charge, since the search stops where PBEsol shows no level of the defect's own for more electrons, so such a state isn't ruled out.", "The study in r²SCAN has these doubts, which the hybrid hasn't tested. A separate search, for the crystal's doping limits, found this defect lower, with a formation energy at the valence-band top of 1.82 eV at a charge of −1 and 2.64 eV at −2, though perhaps on another site. So a stable charge or a level may be missing or wrong here.", "The charge +1 is stable by only 0.11 eV, which is within this method's error, so it may not be stable at all.", "The remaining notes are on the crystal's structure and ground state.", "In r²SCAN+rVV10, a gap as narrow as this crystal's is often half the real one, or less."]}, "run_times": {"this_property": ["Our DFT code, r²SCAN DFPT permittivity and Born charges with their ground state (10 atoms, 144 k-points, further k-points of its own for the field's response): 2.6 min on 16 vCPUs (Intel Xeon).", "Our DFT code, RPA@r²SCAN dielectric matrix at one q-point with its ground state (10 atoms, 3 k-points, 1,224 empty bands, 150 eV screening cutoff): 41 s on 16 vCPUs (Intel Xeon).", "Our DFT code, DD-RSH-CAM single point (10 atoms, 81 k-points): 4.4 min on 16 vCPUs (Intel Xeon).", "Our DFT code, DD-RSH-CAM's screened stand-in single point with band energies (10 atoms, 81 k-points, bands at 8 k-points): 3.6 min on 16 vCPUs (AMD EPYC).", "Our DFT code, r²SCAN single point, 2 runs (10 atoms): 11 s (36 k-points) and 21 s (144 k-points) on 4 vCPUs (AMD EPYC).", "Our DFT code, r²SCAN single point with band energies, 2 runs (10 atoms, 81 k-points): 9 s (bands at 52 k-points) and 15 s (bands at 132 k-points) on 16 vCPUs (AMD EPYC).", "Our DFT code, r²SCAN single point with band energies, 3 runs (10 atoms, 81 k-points, bands at 10 k-points): 13 to 17 s each on 4 vCPUs (AMD EPYC), summing to 44 s.", "Our DFT code, HSE06 single point with band energies (10 atoms, 81 k-points, bands at 8 k-points): 4.2 min on 16 vCPUs (AMD EPYC).", "Our DFT code, r²SCAN single point with band energies (10 atoms, 81 k-points, bands at 4 k-points): 19 s on 4 vCPUs (Intel Xeon).", "Our DFT code, r²SCAN DFPT permittivity and Born charges with their ground state (10 atoms, 36 k-points): 2.7 min on 16 vCPUs (AMD EPYC).", "Our DFT code, r²SCAN DFPT Γ-point phonons with their ground state (10 atoms, 36 k-points): 16 min on 16 vCPUs (Intel Xeon).", "pydefect, finite-size charge corrections, 14 runs: 2 to 7 s each on 4 vCPUs, summing to 41 s.", "Its runs, timed or not, include those on the perfect crystal, and the semilocal search for the defect's structures."]}}